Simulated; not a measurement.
{"formula": "Sc2(TeO3)3", "space_group": "P2_1/c", "property": "dielectric response", "method": {"name": "r²SCAN perturbation theory, at 0 K", "program": "dft", "known_error": "In our tests against measurements, in r²SCAN, electronic permittivities under 5, in transition metals' compounds, were typically 10% off (4 crystals), and static ones under 20 were 4% off (85, mostly measured at room temperature)."}, "notes": ["The indices and the reflectance, at normal incidence, hold well below the gap and above the vibrations, and the polarisability is by Clausius and Mossotti's relation. A single permittivity is a mean over directions, and the single index and the reflectance follow from the mean electronic permittivity. The principal indices are listed lowest first, and the birefringence is their spread.", "Tensors have x along a and y in the plane of a and b, and a Born tensor is that of the atom at its site's listed position, with a row for each direction of the field. An element's sites are numbered in the structure's order.", "The listed frequencies are harmonic, at Γ and transverse, with each degenerate set given once. Stability away from Γ wasn't calculated.", "The values leave out spin–orbit coupling.", "The remaining notes are on the crystal's structure and ground state.", "A real form can lie above another if it is made at high pressure or temperature. DFT can also misrank two forms, as r²SCAN puts rutile above anatase, and hcp Co above bcc.", "The gap in r²SCAN is typically 20 to 30% too narrow, by our tests."], "caution": "Some of these results are doubtful; see the notes after them.", "values": {"static_permittivity": 13.4, "electronic_permittivity": 4.04, "ionic_permittivity": 9.38, "refractive_index": 2.01, "principal_refractive_indices": [1.969, 2.018, 2.043], "birefringence": 0.074, "reflectance_below_the_gap": 0.113, "electronic_polarisability_Å3_per_formula_unit": 25.5, "static_permittivity_tensor": [[12.0, 0, 1.0], [0, 17.6, 0], [1.0, 0, 10.7]], "electronic_permittivity_tensor": [[4.02, 0, 0.09], [0, 4.17, 0], [0.09, 0, 3.93]], "born_charges_e": [{"site": "Sc1", "mean": 4.38, "tensor": [[4.92, 0.07, 0.23], [0.92, 4.15, 0.29], [0.31, -0.41, 4.07]]}, {"site": "Sc2", "mean": 4.1, "tensor": [[4.32, -0.16, 0.31], [-0.08, 3.83, -0.16], [0.37, 0.27, 4.15]]}, {"site": "Te1", "mean": 3.72, "tensor": [[3.96, 0.68, -0.03], [0.79, 3.87, 0.66], [-0.19, 0.47, 3.33]]}, {"site": "Te2", "mean": 3.66, "tensor": [[2.91, -0.63, -0.25], [-0.91, 3.98, -0.11], [0.1, -0.29, 4.09]]}, {"site": "Te3", "mean": 3.4, "tensor": [[3.33, 0.2, 0.2], [-0.21, 4.22, -0.74], [0.14, -0.73, 2.65]]}, {"site": "O1", "mean": -2.2, "tensor": [[-2.0, -0.56, 0.19], [-0.47, -3.04, -0.23], [0.05, -0.8, -1.56]]}, {"site": "O2", "mean": -2.04, "tensor": [[-2.61, -0.09, 1.24], [0.56, -1.54, -0.52], [0.95, -0.09, -1.98]]}, {"site": "O3", "mean": -1.92, "tensor": [[-2.29, -0.76, -1.16], [-0.62, -1.7, -0.39], [-0.74, -0.31, -1.78]]}, {"site": "O4", "mean": -2.21, "tensor": [[-2.03, 0.59, -0.06], [1.4, -2.62, 0.43], [-0.14, 0.44, -1.98]]}, {"site": "O5", "mean": -2.12, "tensor": [[-1.6, 0.31, -0.54], [-0.04, -1.85, -0.66], [-1.2, -0.54, -2.91]]}, {"site": "O6", "mean": -2.18, "tensor": [[-2.94, -0.86, 1.28], [-1.19, -1.97, 0.72], [0.75, 0.18, -1.63]]}, {"site": "O7", "mean": -2.1, "tensor": [[-2.71, -0.5, -0.96], [-0.24, -1.93, 0.28], [-0.44, 0.04, -1.67]]}, {"site": "O8", "mean": -2.26, "tensor": [[-1.4, -0.18, -0.41], [-0.4, -3.64, -0.07], [-0.51, -0.73, -1.73]]}, {"site": "O9", "mean": -2.23, "tensor": [[-1.87, -0.41, -0.04], [-0.62, -1.75, 0.68], [0.56, 0.89, -3.06]]}], "infrared_active_frequencies_cm-1": [13, 36, 45, 53, 64, 70, 76, 84, 91, 95, 98, 108, 111, 114, 121, 122, 123, 128, 131, 148, 154, 155, 161, 163, 186, 191, 201, 214, 219, 221, 231, 258, 260, 271, 273, 277, 288, 295, 295, 296, 297, 300, 305, 315, 318, 328, 329, 348, 349, 369, 376, 386, 387, 409, 413, 420, 421, 435, 435, 486, 489, 517, 517, 614, 616, 633, 641, 646, 667, 682, 682, 689, 690, 757, 764, 769, 769, 788, 789, 815, 817], "permittivity_that_each_adds": [0.0, 0.18, 0.05, 0.17, 0.08, 0.05, 1.44, 0.0, 0.02, 0.1, 0.0, 0.37, 0.01, 0.06, 0.28, 0.04, 0.24, 0.07, 0.05, 0.07, 0.21, 0.29, 0.05, 0.0, 0.2, 0.03, 0.04, 0.0, 0.03, 0.08, 0.13, 0.03, 0.12, 0.17, 0.51, 0.15, 0.02, 0.06, 0.16, 0.12, 0.04, 0.01, 0.52, 0.0, 0.01, 0.0, 0.23, 0.43, 0.0, 0.07, 0.19, 0.32, 0.27, 0.0, 0.1, 0.01, 0.12, 0.01, 0.0, 0.07, 0.06, 0.0, 0.07, 0.07, 0.23, 0.35, 0.06, 0.06, 0.06, 0.0, 0.15, 0.0, 0.02, 0.04, 0.0, 0.0, 0.04, 0.05, 0.0, 0.01, 0.01], "other_optical_frequencies_cm-1": [37, 42, 47, 55, 56, 73, 77, 78, 89, 89, 98, 102, 105, 109, 114, 128, 128, 128, 133, 135, 152, 153, 156, 168, 170, 193, 197, 204, 211, 215, 231, 239, 242, 247, 252, 255, 269, 270, 275, 280, 285, 290, 296, 304, 306, 315, 319, 322, 333, 336, 355, 355, 377, 377, 387, 407, 412, 413, 414, 418, 426, 434, 484, 486, 489, 497, 635, 636, 664, 670, 670, 681, 682, 688, 690, 756, 756, 767, 771, 771, 795, 796, 818, 823], "highest_polar_longitudinal_frequency_cm-1": 836}, "structure": {"cell": {"a": 5.26, "b": 24.391, "c": 7.402, "beta": 116.52}, "sites": [["Sc", "4e", 0.1213, 0.16, 0.129], ["Sc", "4e", 0.1653, 0.0291, 0.3644], ["Te", "4e", 0.2213, 0.6164, 0.0203], ["Te", "4e", 0.445, 0.5643, 0.6025], ["Te", "4e", 0.5088, 0.2235, 0.8394], ["O", "4e", 0.0405, 0.5468, 0.9462], ["O", "4e", 0.0578, 0.6191, 0.1988], ["O", "4e", 0.1424, 0.7257, 0.4305], ["O", "4e", 0.1858, 0.6159, 0.6119], ["O", "4e", 0.1892, 0.5166, 0.4082], ["O", "4e", 0.3054, 0.184, 0.9485], ["O", "4e", 0.4163, 0.0908, 0.2914], ["O", "4e", 0.4207, 0.2034, 0.3704], ["O", "4e", 0.4651, 0.5278, 0.8363]], "relaxed_in": "r²SCAN", "starting_structure": "a measured one from the Crystallography Open Database"}, "ground_state": {"method": "r²SCAN", "program": "dft", "energy_above_hull_meV_per_atom": 7, "magnetic_order": "none"}, "notes_on_the_results": {"notes": ["Of the 9.38 that the ions add to the mean permittivity, 1.44 comes from the vibration at 76 cm⁻¹ (kinetic energy 50% Te, 38% O and 12% Sc). The lowest vibration that adds 0.1 or more is at 36 cm⁻¹ (62% Te, 24% O and 14% Sc), and adds 0.18. The polar vibrations' mean frequency, weighted by what each adds and taken over inverse squares, is 118 cm⁻¹.", "The lowest optical vibration's kinetic energy is 60% Te, 26% O and 14% Sc, and the highest one's 92% O.", "The lowest frequency is too near zero to tell whether the crystal would distort, since for such a vibration a real one under 20 cm⁻¹ can't be told from an imaginary one.", "The structure's symmetry forbids piezoelectricity.", "The remaining notes are on the crystal's structure and ground state.", "The crystal lies 7 meV per atom above another structure of this formula, one built by analogy with a form of In₂Te₃O₉, in space group Pnma."]}, "run_times": {"this_property": ["r²SCAN DFPT Γ-point phonons, permittivity and Born charges with their ground state (56 atoms, 15 k-points, further k-points of its own for the field's response): 6.8 min on 16 vCPUs (Intel Xeon 6975P-C)."]}}